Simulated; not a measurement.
{"formula": "Pd7Au3Zn2", "space_group": "Fmmm", "property": "Mössbauer parameters", "of": {"nucleus": "197Au"}, "method": {"name": "r²SCAN", "program": "dft", "known_error": "Those of linear gold(I) were 11 to 38% too small, and those of square-planar gold(III) up to 1.9 mm/s off, most of all where the measured one is near zero."}, "notes": ["Spin–orbit coupling is left out, which can move the gradients at and beside Au. In our tests it moved some heavy elements' by next to nothing, and Bi's in Bi₂Se₃ by over half."], "values": {"sites": {"Au1": {"isomer_shift_mm_per_s": null, "quadrupole_splitting_mm_per_s": 0.66, "Vzz_1e21_V_per_m2": 6.11, "asymmetry": 0.34, "Vzz_axis": "along c (towards a neighbouring Zn)"}, "Au2": {"isomer_shift_mm_per_s": null, "quadrupole_splitting_mm_per_s": -0.77, "Vzz_1e21_V_per_m2": -6.72, "asymmetry": 0.71, "Vzz_axis": "along b"}}}, "structure": {"cell": {"a": 5.673, "b": 7.594, "c": 17.059}, "sites": [["Pd", "4a", 0, 0, 0], ["Pd", "8f", 0.25, 0.25, 0.25], ["Pd", "16j", 0.25, 0.25, 0.0856], ["Au", "4b", 0, 0, 0.5], ["Au", "8i", 0, 0, 0.1673], ["Zn", "8i", 0, 0, 0.3333]], "relaxed_in": "r²SCAN", "starting_structure": "a calculated one from the Alexandria database"}, "ground_state": {"method": "r²SCAN", "program": "dft", "energy_above_hull_meV_per_atom": 37, "magnetic_order": "none"}, "notes_on_the_results": {"notes": ["The parameters are for atoms at rest. Velocities are for the γ ray of 77.3 keV. The splitting has the sign of eQVzz, for the ground level's tabulated quadrupole moment Q of +547 mb (Stone, IAEA, INDC(NDS)-0833, 2021). A site's number counts its element's sites in the structure's order.", "At Au1 the isomer shift comes out as +1.20 mm/s.", "At Au2 the isomer shift comes out as +1.63 mm/s.", "By Löwdin's projections in the DFT code, Au1's d orbitals hold 9.74 electrons, and dxy + dx²−y² − (dxz + dyz)/2 − dz² is −0.01, with z along the axis of Vzz; Au2's d orbitals hold 9.73 electrons, and dxy + dx²−y² − (dxz + dyz)/2 − dz² is 0.00, with z along the axis of Vzz. These counts move charge from anions to cations, so they compare only between sites with like neighbours, and to about 0.03 electron. A positive imbalance makes Vzz more positive, but uneven p orbitals, which aren't counted, often outweigh it.", "The isomer shift is against a source in Pt, from the density at the nucleus by a straight line that is fitted to the measured shifts of 12 sites. It misses those by nearly a fifth of their range, so the shift isn't given as a value."]}, "run_times": {"this_property": ["r²SCAN single point with electric field gradients (12 atoms, 1,080 k-points): 1.8 min on 4 vCPUs (Intel Xeon).", "r²SCAN single point with electric field gradients on a coarser k-mesh as a check (12 atoms, 495 k-points): 28 s on 4 vCPUs (Intel Xeon).", "r²SCAN single point (12 atoms, 495 k-points): 31 s on 16 vCPUs (Intel Xeon).", "Together these used 17 vCPU-minutes."]}}